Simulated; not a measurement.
{"formula": "La2Ir5B2", "space_group": "R-3m", "property": "Mössbauer parameters", "of": {"nucleus": "193Ir"}, "method": {"name": "r²SCAN", "program": "dft", "known_error": "These runs use's own PAW data, which differ from the ground state's."}, "notes": ["Spin–orbit coupling is left out, which can move the gradients at and beside Ir. In our tests it moved some heavy elements' by next to nothing, and Bi's in Bi₂Se₃ by over half.", "Where the asymmetry is near 1, the signs and Vzz's axis say little."], "values": {"sites": {"Ir1": {"isomer_shift_mm_per_s": 0.57, "quadrupole_splitting_mm_per_s": -3.91, "Vzz_1e21_V_per_m2": -25.4, "asymmetry": 0, "Vzz_axis": "along c"}, "Ir2": {"isomer_shift_mm_per_s": -0.03, "quadrupole_splitting_mm_per_s": -1.62, "Vzz_1e21_V_per_m2": -10.5, "asymmetry": 0.16, "Vzz_axis": "at 38° to its shortest bond (to B)"}, "Ir3": {"isomer_shift_mm_per_s": 0.45, "quadrupole_splitting_mm_per_s": -3.08, "Vzz_1e21_V_per_m2": -17.6, "asymmetry": 0.92, "Vzz_axis": "at 57° to its shortest bond (to B)"}}, "mean_isomer_shift_mm_per_s": 0.32}, "structure": {"cell": {"a": 5.547, "c": 31.901}, "sites": [["La", "6c", 0, 0, 0.3485], ["La", "6c", 0, 0, 0.4501], ["Ir", "3a", 0, 0, 0], ["Ir", "9d", 0.5, 0, 0.5], ["Ir", "18h", 0.1628, 0.8372, 0.9278], ["B", "6c", 0, 0, 0.1185], ["B", "6c", 0, 0, 0.2164]], "relaxed_in": "r²SCAN", "starting_structure": "a guess, made by putting other elements into another crystal's structure, and relaxing or resizing it with learned potentials"}, "ground_state": {"method": "r²SCAN", "program": "dft", "energy_above_hull_meV_per_atom": 0, "magnetic_order": "none"}, "notes_on_the_results": {"notes": ["The parameters are for atoms at rest. Velocities are for the γ ray of 73 keV. The splitting has the sign of eQVzz, for the ground level's tabulated quadrupole moment Q of +751 mb (Stone, IAEA, INDC(NDS)-0833, 2021). A site's number counts its element's sites in the structure's order.", "By Löwdin's projections in the DFT code, Ir1's d orbitals hold 7.95 electrons, and dxy + dx²−y² − (dxz + dyz)/2 − dz² is +0.15, with z along the axis of Vzz; Ir2's d orbitals hold 7.87 electrons, and dxy + dx²−y² − (dxz + dyz)/2 − dz² is +0.25, with z along the axis of Vzz; Ir3's d orbitals hold 7.92 electrons, and dxy + dx²−y² − (dxz + dyz)/2 − dz² is +0.27, with z along the axis of Vzz. These counts move charge from anions to cations, so they compare only between sites with like neighbours, and to about 0.03 electron. A positive imbalance makes Vzz more positive, but uneven p orbitals, which aren't counted, often outweigh it.", "The isomer shift is against Ir metal, from the density at the nucleus by a straight line that is fitted to the measured shifts of 7 sites. So few sites make the known error itself unsure, and five of them are complex ions, which we calculated in salts of our own choice."]}, "run_times": {"this_property": ["r²SCAN single point with electric field gradients (18 atoms, 722 k-points): 92 s on 4 vCPUs (Intel Xeon).", "r²SCAN single point with electric field gradients on a coarser k-mesh as a check (18 atoms, 392 k-points): 51 s on 4 vCPUs (Intel Xeon).", "r²SCAN single point (18 atoms, 392 k-points): 17 s on 16 vCPUs (AMD EPYC).", "Together these used 14 vCPU-minutes."]}}